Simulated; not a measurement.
{"formula": "Ga5As3S3", "space_group": "Pmm2", "property": "relaxed structure and formation energy", "method": {"name": "r²SCAN", "program": "dft", "known_error": "On compounds other than oxides and halides in our tests, it missed measured formation enthalpies by 0.06 eV per atom and volumes by 1.6% on average. Its competing phases and elements may have used one too. Put on one zero, their energies agreed within 0.13 meV per atom in nine of ten, but about one magnetic run in fifty ended in another state."}, "notes": ["A learned potential took the relaxation's first steps, and DFT finished it. No distortion of lower symmetry was looked for, except any that an order of spins or orbitals brings, so the crystal may be unstable against one.", "The hull is built from a list of measured and predicted phases of these elements, in the same method. Most of those were relaxed by a learned potential and then loosely by DFT, which in a few left the potential's cell as it was.", "A label such as Ga1 counts that element's sites, in the structure's order.", "Our list of phases has no other structure of this formula, so none was compared.", "The gap in r²SCAN is typically 20 to 30% too narrow, by our tests."], "structure": {"cell": {"a": 3.884, "b": 11.606, "c": 5.577}, "sites": [["Ga", "1a", 0, 0, 0], ["Ga", "2g", 0, 0.3454, 0.0274], ["Ga", "2h", 0.5, 0.1748, 0.5042], ["As", "1c", 0.5, 0, 0.2597], ["As", "2g", 0, 0.1767, 0.7627], ["S", "1b", 0, 0.5, 0.7964], ["S", "2h", 0.5, 0.3401, 0.2738]], "relaxed_in": "r²SCAN", "before_relaxation": {"source": "a calculated one, made by putting other elements into a structure from the Materials Project or the Crystallography Open Database and relaxing it with the learned potential PET-OMat", "space_group": "Pmm2", "cell": {"a": 3.949, "b": 11.799, "c": 5.642}, "sites": [["Ga", "1a", 0, 0, 0], ["Ga", "2g", 0, 0.3451, 0.0302], ["Ga", "2h", 0.5, 0.1746, 0.5048], ["As", "1c", 0.5, 0, 0.2598], ["As", "2g", 0, 0.1771, 0.7633], ["S", "1b", 0, 0.5, 0.8029], ["S", "2h", 0.5, 0.3394, 0.276]]}}, "values": {"formation_energy_eV_per_atom": -0.597, "energy_above_hull_meV_per_atom": 20, "cohesive_energy_eV_per_atom": 3.48, "band_gap_eV": 1.3, "gap_is_direct": true, "least_direct_gap_eV": 1.3, "density_g_per_cm3": 4.42, "volume_Å3_per_atom": 22.85, "magnetic_order": "none", "dimensions_of_bonding": 3, "is_polar": true, "nearest_neighbours_Å": {"Ga–S": 2.21, "Ga–As": 2.42}, "neighbours": {"Ga1": "4 As (2 at 2.42 and 2 at 2.44 Å) [GaAs₄ tetrahedron, angles 107 to 114°]", "Ga2": "3 S (1 at 2.21 and 2 at 2.38 Å) and 1 As at 2.45 Å [GaS₃As tetrahedron]", "Ga3": "1 S at 2.31 Å and 3 As (2 at 2.42 and 1 at 2.44 Å) [GaSAs₃ tetrahedron]", "As1 and As2": "4 Ga at 2.42 to 2.45 Å", "S1": "2 Ga at 2.21 Å (109° apart)", "S2": "3 Ga (1 at 2.31 and 2 at 2.38 Å)"}, "shortest_distances_of_other_pairs_Å": {"Ga–Ga": 3.59}, "lowest_mixture_of_other_formulas": [{"formula": "GaAs", "space_group": "F-43m", "share_of_atoms": 0.545, "formation_energy_eV_per_atom": -0.454, "structure_is_from": "the Materials Project"}, {"formula": "Ga2S3", "space_group": "Cc", "share_of_atoms": 0.455, "formation_energy_eV_per_atom": -0.813, "structure_is_from": "the Materials Project"}], "energy_above_that_mixture_meV_per_atom": 20}, "notes_on_the_results": {"notes": ["Through its 4 As, Ga1 shares corners with 12 Ga (Ga–As–Ga 107 to 110°). Through its 1 As and 3 S, Ga2 shares corners with 8 Ga (Ga–S/As–Ga 109 to 111°). Through its 3 As and 1 S, Ga3 shares corners with 11 Ga (Ga–S/As–Ga 107 to 112°).", "The formation energy is relative to α-Ga, black As (not its usual form) and orthorhombic S₈.", "The relaxed crystal is itself among the listed phases, one built by analogy.", "No moments survive from a start with parallel spins.", "The band gap is direct, at Γ. The valence bands are as high at the zone-boundary point k = (0, 0.5, 0), to within 0.01 eV. Here k is in the reciprocal axes of the conventional cell."]}, "run_times": {"relaxation_and_ground_state": ["r²SCAN single point, 2 runs (11 atoms): 25 s (32 k-points, spin-polarised) and 27 s (160 k-points) on 4 vCPUs (AMD EPYC).", "r²SCAN relaxation (11 atoms, 32 k-points, 5 steps): 24 s on 4 vCPUs (AMD EPYC).", "r²SCAN single point with band energies, 2 runs (11 atoms, 32 k-points): 18 s (bands at 23 k-points) and 25 s (bands at 80 k-points) on 4 vCPUs (AMD EPYC).", "Together these used 7.9 vCPU-minutes."]}}